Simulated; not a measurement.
{"formula": "FeTe2", "space_group": "Pnnm", "property": "band gap", "method": {"name": "HSE06, without phonons or spin–orbit coupling, but for the values that name the coupling", "program": "dft", "known_error": "In our tests on eight compounds of Cr, Fe, Co or Ni without moments, HSE06's gap was always wider than the measured one, by 0.5 to 2.3 eV, about as much as it lay above plain r²SCAN's."}, "notes": ["If this gap lies between the filled and the empty d levels of Fe, HSE06 may overstate it, since in pyrite it sets such levels over 1 eV farther apart than GW does (Zhang and Jiang, 2021, Front. Chem. 9, 747972).", "HSE06's band edges were sought on its k-mesh, at points where the ground state's bands lie at or near their edges, and where its own levels pointed to a narrower gap. So a place that symmetry doesn't fix is usually taken from those bands, and is only rough.", "The change that spin–orbit coupling makes to the gap is from HSE06 made self-consistent with it.", "Coordinates of k are in the reciprocal axes of the conventional cell."], "structure": {"cell": {"a": 5.246, "b": 6.246, "c": 3.88}, "sites": [["Fe", "2a", 0, 0, 0], ["Te", "4g", 0.2242, 0.363, 0]], "relaxed_in": "r²SCAN", "starting_structure": "a calculated one from the Materials Project"}, "values": {"band_gap_eV": 1.09, "gap_type": "indirect", "valence_top_at": "near k = (0.29, 0, 0)", "conduction_bottom_at": "near k = (0, 0.4, 0)", "least_direct_gap_eV": 1.47, "least_direct_gap_at": "near k = (0.2, 0, 0)", "band_gap_with_spin_orbit_eV": 1.09, "least_direct_gap_with_spin_orbit_eV": 1.46}, "measured": ["Measured: band gap 0.35 eV (electrical transport).", "Measured: band gap 0.92 eV (thermal gap)."], "ground_state": {"method": "r²SCAN", "program": "dft", "energy_above_hull_meV_per_atom": 25, "band_gap_eV": 0.43, "band_gap_with_spin_orbit_eV": 0.41, "magnetic_order": "none"}, "run_times": {"this_property": ["HSE06 single point with band energies, 2 runs (6 atoms): 19 s (32 k-points, bands at 4 k-points) and 76 s (175 k-points, bands at 8 k-points) on 16 vCPUs (AMD EPYC).", "HSE06+SOC single point with band energies (6 atoms, 32 k-points, bands at 4 k-points): 1.8 min on 16 vCPUs (AMD EPYC).", "Together these used 54 vCPU-minutes."]}}